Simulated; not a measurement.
{"formula": "BiVO4", "space_group": "I4_1/a", "property": "point defect", "of": {"defect": "V vacancy"}, "method": {"name": "HSE06 supercell at one k-point, with the atoms held where r²SCAN left them after a search in PBEsol, and corrected for its size", "program": "VASP 6.6.1, with our DFT code for the band gap and the permittivities, and pydefect 0.10.1 for the correction", "known_error": "This sort of defect wasn't checked systematically, but donors' levels deeper than 0.1 eV were 0.3 eV from measured ones on average, and anion vacancies' 0.5 eV."}, "notes": ["Charges from +3 to −5 were calculated, in a supercell of 60 atoms whose images lie 10.0 Å apart. There, at one mean-value k-point, away from Γ, VASP relaxed 66 defect structures with PBEsol, and then, with r²SCAN, the best at each charge that the defect held. A relaxation stops, often at its first step in the second functional, once it is predicted to gain under 4 meV more in the first or 8 meV in the second, and that gain is counted. One that runs out of steps may have up to 50 meV left. The size correction (after Kumagai and Oba) uses a static permittivity of 67 to 90 by axis.", "Each charge's spin was chosen at a k-point that splits degenerate levels, and in PBEsol unless another came close there, so a higher one may be the true one. Only the nearest neighbours are listed, so longer bonds may be left out.", "In such a compound of Bi and V, HSE06's gap may be too wide as well as too narrow, and the levels' depths err with it.", "The remaining notes are on the crystal's structure and ground state.", "With spin–orbit coupling a gap in r²SCAN is usually too narrow, so it needn't be nearer the real one than the gap without."], "caution": "Some of these results are doubtful; see the notes after them.", "values": {"host_band_gap_eV": 3.29, "stable_charges": null, "transition_levels": [{"charges": "+2/-1", "above_valence_band_eV": 1.34, "below_conduction_band_eV": 1.95}, {"charges": "-1/-5", "above_valence_band_eV": null, "below_conduction_band_eV": null}]}, "structure": {"origin_choice": 2, "cell": {"a": 5.121, "c": 11.621}, "sites": [["Bi", "4a", 0, 0.25, 0.125], ["V", "4b", 0, 0.25, 0.625], ["O", "16f", 0.1391, 0.0011, 0.7037]], "relaxed_in": "r²SCAN", "starting_structure": "a calculated one from the Materials Project"}, "ground_state": {"method": "r²SCAN", "program": "our DFT code", "energy_above_hull_meV_per_atom": 0, "magnetic_order": "none"}, "notes_on_the_results": {"notes": ["VASP then ran HSE06 on nine of the defect's structures and on the perfect cell, with the atoms held. Those are the states that were stable in r²SCAN or might become so, and the hybrid hasn't tested any other charge. The valence-band top is the perfect cell's highest level, moved by r²SCAN's step from its k-point to the true top, and the gap of 3.3 eV is HSE06's by our DFT code. These values leave out spin–orbit coupling, which narrows the ground state's gap by 0.14 eV.", "The study in r²SCAN has these doubts. A separate search, for the crystal's doping limits, found this defect lower, with a formation energy at the valence-band top of 15.06 eV at a charge of −6. So which charges are stable isn't settled, nor is any level or energy that this undercuts. The hybrid ran only on its structures, so a level beside a charge of −6 isn't settled here either.", "A hybrid can put a charge's structures and spins in another order than r²SCAN does, and tends to favour bonds between anions. So any other one that r²SCAN had relaxed was to be repeated too, if by r²SCAN's differences of energy it would come within 0.2 eV of being stable in HSE06, or within 0.8 eV where it has more such bonds than r²SCAN's choice. That added four runs, at a charge of +2, +1 and −1, but none of them changes the stable states.", "As the Fermi level rises through the gap, the defect's charge seems to go from +2 to −1, then −5. (+2/−1) lies 1.34 eV above the valence-band top and 1.95 eV below the conduction-band bottom. It takes more than one electron at once, but there the charge +1 lies 0.00 eV higher and 0 lies 0.08 eV higher, so near that a negative U isn't shown.", "At a charge of −5, its 4 nearest O (at first 1.72 Å away) move about 0.3 Å outwards. At a charge of −1, with two unpaired electrons and 92% of the atoms' spin on two O, one O atom nearby moves 1.3 Å towards the site, and then has 1 O at 1.22 Å. At a charge of +2, with three unpaired electrons and 92% of the atoms' spin on four O, one O atom nearby moves 1.3 Å, and then has 1 O at 1.27 Å, while one other O atom moves 1.3 Å, and 4 atoms have between them formed 2 O–O bonds of 1.27 Å.", "At a charge of 0, HSE06 leaves a force of 1.4 eV/Å, net of any in the perfect cell, on an atom of a localised state that misses being stable by 0.08 eV, so that state might gain up to some tenths of an eV by relaxing.", "Where this defect's charge is +3, +2, +1 or −3, an atom has left its site, or a carrier lies some way off, so the defect has no clear centre. The size correction's point charge is then put at whichever of several places, among the defect's parts, makes the correction largest. One point charge describes so extended a defect only roughly, so those energies and their levels are less sure.", "At a charge of −3 or above, the vacancy's holes can bond the anions around it in many ways. So further starting structures brought those anions together, or moved one towards the empty site. The most promising new structures, if any, were also relaxed in r²SCAN, and count where it finds them clearly lower. A still lower one isn't ruled out. At a charge of −5 the correction for the cell's size is 0.5 eV. It takes the charge as a point, and hasn't been tested here at so high a charge, so what rests on that state is less sure than usual. Not every starting structure settled in the search for a distortion that traps a hole at a charge of −5, so a lower state at a charge of −4 may have been missed.", "Separate calculations, on this crystal or similar ones, suggest that, at a charge of −3 or −4, the vacancy may have a lower structure than this search found, in which an atom of another element has left its own site for the empty one. So the values that this is estimated to change most aren't given, and others may be off by some tenths of an eV. The other values and notes are for the structures that were found, which may persist behind a barrier that wasn't calculated.", "At one or more charges, the potentials at the distant atoms, on which the correction for the supercell's size is aligned, disagree among themselves. So that correction is unusually uncertain there, and the values that it's likeliest to spoil aren't given.", "The remaining notes are on the crystal's structure and ground state.", "The crystal's relaxation began in space group C2/c with 12 atoms in the primitive cell, and ended within 0.03 Å of the higher symmetry of space group I4_1/a.", "Without spin–orbit coupling, a wide gap in r²SCAN of an oxide of Bi is typically within about 10% of the measured edge of absorption."]}, "run_times": {"this_property": ["Our DFT code, r²SCAN single point, 2 runs (12 atoms): 6 s (75 k-points) and 16 s (256 k-points) on 4 vCPUs (AMD EPYC).", "Our DFT code, r²SCAN single point with band energies (12 atoms, 75 k-points, bands at 125 k-points): 9 s on 16 vCPUs (AMD EPYC).", "Our DFT code, r²SCAN single point with band energies (12 atoms, 128 k-points, bands at 4 k-points): 12 s on 4 vCPUs (AMD EPYC).", "Our DFT code, HSE06 single point with band energies (12 atoms, 75 k-points, bands at 7 k-points): 92 s on 16 vCPUs (AMD EPYC).", "Our DFT code, r²SCAN DFPT Γ-point phonons, permittivity and Born charges with their ground state (12 atoms, 96 k-points, further k-points of its own for the field's response): 28 s on 16 vCPUs (AMD EPYC).", "Our DFT code, r²SCAN DFPT Γ-point phonons with their ground state (12 atoms, 384 k-points): 54 s on 16 vCPUs (AMD EPYC).", "pydefect, finite-size charge corrections, 89 runs: 2 to 4 s each on 4 vCPUs, summing to 3.8 min.", "Its runs, timed or not, include those on the perfect crystal, and the semilocal search for the defect's structures."]}}